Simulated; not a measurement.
{"formula": "Ba2SrRuO6", "space_group": "I4/m", "property": "lattice thermal conductivity", "of": {"temperature_K": 300}, "method": {"name": "the phonons' Boltzmann equation with three-phonon, four-phonon and isotope scattering but none by electrons or spins, and wave-like tunnelling between branches, on forces from r²SCAN", "program": "The DFT code, phono3py 4.13 and FourPhonon 1.3, with our own scripts for the force constants", "known_error": "In our test on six metals, against the lattice's part in published calculations that have the electrons' scattering, three came within 15% and three were about 2 to 4 times too high, and four carbides and nitrides that we checked for their high values were 4 to 9 times too high."}, "notes": ["The crystal is taken as perfectly ordered, and any mixing of its elements on one kind of site, as in a solid solution, would usually lower the conductivity, and greatly if their masses differ widely.", "The conductivity is a mean over directions, for the perfect lattice as it is at 0 K, whether or not that survives to this temperature.", "The force constants were fitted to the forces in 64 randomly displaced supercells, without the long-range forces of Born charges, which need a gap.", "The forces are those of the ferromagnetic state that was calculated, at 0 K. Heat that the spins carry is left out, and so is their scattering of phonons. That scattering would lower the lattice's part, above all where the spins are disordered.", "In r²SCAN the crystal has no gap, or one of under 0.1 eV. Heat that electrons carry, which is most of a good metal's, is left out, and so is their scattering of phonons. In our test, InAs, InSb and black phosphorus, whose calculated gaps are under 0.1 eV, came within 13% of their measured conductivities. Cu, TiC and θ-TaN came within 15% of the lattice's part in published calculations that have that scattering, but W was 4 times as high. Al was about 2 to 3.5 times as high as published even without it. TiN, HfN, TaC and NbC, which were checked for their high values, were 4 to 9 times as high as published lattice parts.", "The strongest bonds set the cubic forces' share, which says little of a loosely held atom.", "The carriers' medians are weighted by the heat that each mode carries, and that of the free path needn't be the product of the other two. These medians follow whichever modes still carry the heat, so more scattering can raise them.", "Branches are counted from the lowest at each wavevector.", "The phonons' mesh has 810 wavevectors, and a listed mode's share of the heat is that of all its equivalent wavevectors together. The modes nearest Γ also stand for the longer waves that the mesh misses, so their shares, and those of the lowest frequencies, depend on the mesh. The four-phonon rates are sampled at random, so the lifetime and share of a mode that is scattered mostly that way can be far off.", "Tunnelling between branches is in the conductivity, and is left out of the shares of the heat and of the medians.", "An element's sites are numbered in the order in which the structure lists them.", "The heat capacity and the diffusivity too are the vibrations' alone.", "The supercells' electrons are smeared by 0.2 eV, which weakens any anomaly that comes from the Fermi surface.", "Wavevectors q are in the reciprocal axes of the conventional cell.", "The remaining notes are on the crystal's structure and ground state.", "Without a U, r²SCAN can turn an insulating oxide or halide with moments into a metal.", "r²SCAN can give a metal moments that are too large, or that the real one lacks, and can choose the wrong order."], "caution": "Some of these results are doubtful; see the notes after them.", "structure": {"cell": {"a": 5.974, "c": 8.695}, "sites": [["Ba", "4d", 0, 0.5, 0.25], ["Sr", "2a", 0, 0, 0], ["Ru", "2b", 0, 0, 0.5], ["O", "4e", 0, 0, 0.276], ["O", "8h", 0.2306, 0.3295, 0]], "relaxed_in": "r²SCAN", "starting_structure": "a guess, made by putting other elements into another crystal's structure, and relaxing or resizing it with learned potentials"}, "values": {"conductivity_W_per_m_K": 1.2, "conductivity_by_axis_W_per_m_K": {"a": 1.2, "b": 1.2, "c": 1.2}, "isotopically_pure_conductivity_W_per_m_K": 1.2, "conductivity_in_100_nm_grains_W_per_m_K": 1.1, "conductivity_by_axis_within_one_100_nm_grain_W_per_m_K": {"a": 1.1, "b": 1.1, "c": 1.1}, "frequency_below_which_heat_is_carried_in_100_nm_grains_cm-1": {"50%": 81, "90%": 400}, "percent_of_heat_by_the_lowest_three_branches_in_100_nm_grains": 45, "lattice_thermal_diffusivity_mm2_per_s": 0.54, "isochoric_heat_capacity_MJ_per_m3_K": 2.25, "heat_carriers": {"median_free_path_nm": 2.0, "median_speed_km_per_s": 2.1, "median_lifetime_ps": 1.2, "percent_of_heat_capacity_that_carries_half_the_heat": 4.2}, "frequency_below_which_heat_is_carried_cm-1": {"50%": 66, "90%": 394}, "percent_of_heat_by_frequency_cm-1": {"0 to 100": 57, "100 to 200": 26, "200 to 300": 2, "300 to 400": 7, "400 to 500": 3, "500 to 600": 4, "over 600": 2}, "percent_of_heat_by_branch": {"1": 13, "2": 25, "3": 12, "4": 2, "5": 2, "6": 2, "7 to 30": 44}, "modes_that_carry_the_most_heat": [{"branch": 2, "at": "q = (1/9, 0, 0)", "equivalent_wavevectors": 4, "frequency_cm-1": 21, "speed_km_per_s": 3.6, "lifetime_ps": 23, "percent_of_heat": 7.4}, {"branch": 3, "at": "q = (1/9, 0, 0)", "equivalent_wavevectors": 4, "frequency_cm-1": 32, "speed_km_per_s": 5.0, "lifetime_ps": 6.0, "percent_of_heat": 3.6}, {"branch": 3, "at": "q = (0, 0, 1/5)", "equivalent_wavevectors": 2, "frequency_cm-1": 42, "speed_km_per_s": 4.8, "lifetime_ps": 7.8, "percent_of_heat": 2.8}, {"branch": 3, "at": "q = (1/9, 1/9, 0)", "equivalent_wavevectors": 4, "frequency_cm-1": 47, "speed_km_per_s": 4.5, "lifetime_ps": 6.2, "percent_of_heat": 2.7}, {"branch": 2, "at": "q = (1/9, 0, 1/5)", "equivalent_wavevectors": 8, "frequency_cm-1": 27, "speed_km_per_s": 3.2, "lifetime_ps": 4.9, "percent_of_heat": 2.5}, {"branch": 2, "at": "q = (1/9, 1/9, 1/5)", "equivalent_wavevectors": 8, "frequency_cm-1": 35, "speed_km_per_s": 2.6, "lifetime_ps": 7.4, "percent_of_heat": 2.1}, {"branch": 2, "at": "q = (2/9, 0, 0)", "equivalent_wavevectors": 4, "frequency_cm-1": 38, "speed_km_per_s": 2.9, "lifetime_ps": 11, "percent_of_heat": 1.7}, {"branch": 1, "at": "q = (1/9, 0, 1/5)", "equivalent_wavevectors": 8, "frequency_cm-1": 23, "speed_km_per_s": 3.1, "lifetime_ps": 3.2, "percent_of_heat": 1.5}], "heat_capacity_weighted_anharmonic_linewidth_percent_of_frequency": 6.0, "cubic_forces_at_classical_thermal_displacements_percent_of_harmonic": 17, "four_phonon_percent_of_heat_carrying_phonons_scattering": 24, "tunnelling_percent_of_conductivity": 26}, "ground_state": {"method": "r²SCAN", "program": "dft", "energy_above_hull_meV_per_atom": 2, "magnetic_order": "ferromagnetic", "kind_of_order_is_decided_in_this_method": false}, "notes_on_the_results": {"notes": ["The conductivity would be 28% higher without four-phonon scattering, and 1% lower in the relaxation-time approximation.", "Our own correction for the longest sound waves, which phono3py's mesh samples poorly, gives 7% of the conductivity.", "The grains' walls are taken to scatter every phonon. The conductivity in grains includes 0.31 W/(m K) of tunnelling, which was calculated again with the walls' scattering added to the modes' widths. The values by axis within one grain include tunnelling.", "Tunnelling isn't calculated again for the mean values without four-phonon scattering and with one isotope of each element, but is held at 0.31 W/(m K).", "By the fitted force constants, the lowest optical mode at Γ is 52 cm⁻¹, with 73% of its kinetic energy on O (42% on O1 and 32% on O2) and 27% on Ba; and the lowest mode of the waves that double the cell, at q = (1/2, 0, 1/2), is 37 cm⁻¹, with 60% of its kinetic energy on Ba, 29% on O (24% on O2) and 11% on Sr. Under 40 cm⁻¹ the fit can be off by tens of cm⁻¹, and can hide a weak instability. A mode can be low because its atoms are heavy, so these shares needn't show which atom is held most loosely.", "At 300 K its phonons are strongly damped. Heat then also shifts their frequencies, which is left out, and can change the value by a third or more.", "A separate calculation of its harmonic spectrum, by frozen waves, found no imaginary mode at its own wavevectors.", "The remaining notes are on the crystal's structure and ground state.", "The crystal's relaxation began in space group R-3 with 10 atoms in the primitive cell, and didn't keep that symmetry, though it ended within 0.03 Å of some that it had lacked.", "The magnetic order is undecided, since the lowest states are too close to rank with confidence.", "The ground state leaves out spin–orbit coupling, which is strong on Ru, and can change or remove the moments, and with them the order and any gap."]}, "run_times": {"this_property": ["Drawing of randomly displaced supercells: 1 s on 4 vCPUs (AMD EPYC).", "r²SCAN single point, 68 runs (spin-polarised): from 29 s (60 atoms, 18 k-points) to 6.5 min (100 atoms, 48 k-points) on 16 vCPUs (AMD EPYC), summing to 1.8 h.", "phono3py and FourPhonon, phonon Boltzmann transport with three-phonon scattering and randomly sampled four-phonon processes, after a fit of force constants to given forces (10 atoms, 810 three-phonon q-points): 2.5 min on 16 vCPUs (Intel Xeon).", "Together these used 29 vCPU-hours."]}}